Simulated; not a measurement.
{"formula": "Na2U2HfTe6", "space_group": "C2/m", "property": "band gap", "method": {"name": "HSE06, without phonons or spin–orbit coupling", "program": "dft", "known_error": "We have no test on such magnets, and in our tests on four magnetic dioxides of actinides HSE06 missed the measured gap by 0.3 eV on average."}, "notes": ["The least direct gap is taken within one spin.", "HSE06 with spin–orbit coupling isn't set up here for magnets.", "Spin–orbit coupling, which is left out, splits a partly filled f shell, and may change this gap markedly.", "Coordinates of k are in the reciprocal axes of the conventional cell.", "The remaining notes are on the crystal's structure and ground state.", "A partly filled 5f shell has several states in r²SCAN, and a calculation can end in one that is up to 0.1 eV per atom above the lowest, with another gap and another ranking of the magnetic orders. In our tests, r²SCAN's volumes for metals with moments on uranium ran from 4% too small to 7% too large.", "DFT can miss strong correlation in the 5f bands of uranium, so the real states at the Fermi level may be quite different.", "r²SCAN+rVV10 can give a metal moments that are too large, or that the real one lacks, and can choose the wrong order."], "caution": "The crystal's structure or ground state is in some doubt; see the notes after the results.", "structure": {"cell": {"a": 7.585, "b": 13.007, "c": 7.844, "beta": 109.33}, "sites": [["Na", "4g", 0, 0.1744, 0], ["U", "4h", 0, 0.3329, 0.5], ["Hf", "2c", 0, 0, 0.5], ["Te", "4i", 0.23, 0, 0.2652], ["Te", "8j", 0.239, 0.1543, 0.7372]], "relaxed_in": "r²SCAN+rVV10", "starting_structure": "a calculated one from the Alexandria database"}, "values": {"band_gap_eV": 0.4, "gap_type": "indirect", "valence_top_at": "Γ", "conduction_bottom_at": "zone-boundary point k = (0, 1, 0)", "least_direct_gap_eV": 0.72, "least_direct_gap_at": "zone-boundary point k = (0, 1, 0)", "band_gap_with_spin_orbit_eV": null}, "ground_state": {"method": "r²SCAN+rVV10", "program": "dft", "energy_above_hull_meV_per_atom": 35, "band_gap_eV": 0.0, "band_gap_with_spin_orbit_eV": 0.0, "magnetic_order": "ferromagnetic", "kind_of_order_is_decided_in_this_method": false}, "notes_on_the_results": {"notes": ["Both edges belong to the majority spin.", "The remaining notes are on the crystal's structure and ground state.", "The ground state's moments on uranium are the spins alone, without the orbital moments that spin–orbit coupling brings. The real moments on uranium, and their order, may be quite different, and in many such metals they vanish.", "The magnetic order is undecided, since an order that lay near or below parallel spins in rougher runs has no final run on this structure.", "The ground state's bands, in r²SCAN+rVV10, touch or overlap only slightly, and that functional can close a real gap.", "Spin–orbit coupling takes the ground state's density of states at the Fermi level from 0.08 to 0.14 per eV per atom."]}, "run_times": {"this_property": ["HSE06 single point with band energies, 3 runs (11 atoms, 48 k-points, spin-polarised): from 16 min (bands at 6 k-points) to 53 min (bands at 8 k-points) on 32 vCPUs, summing to 1.7 h.", "PBEsol+U single point, 2 runs (11 atoms, 8 k-points, spin-polarised): 22 s to 4.4 min each on 4 vCPUs (Intel Xeon).", "PBEsol+U search for the lowest filling of the orbitals (11 atoms, 8 k-points, spin-polarised, light settings): 3.3 min on 4 vCPUs (Intel Xeon).", "Together these used 56 vCPU-hours."]}}